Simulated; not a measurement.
{"step": "(CH3)3CNH2* → CH3C(CH2)(CH3)NH2* + H*", "covered_by": "(Cp)*, 3 in the cell, or 1.9 a nm²", "abbreviations": {"Cp": "cyclopentadienyl, C5H5"}, "face": "Ru(0001)", "about": "Part of a network of reactions for the thermal atomic layer deposition of Ru on itself. The slab was cut from the crystal at rev-vdW-DF2's lattice (a = 2.711, c = 4.276 Å), and is 6.4 Å thick, with its lowest 50% of atoms held. In rev-vdW-DF2's tests of this slab with Cl, CO and an adatom, a finer k-mesh than the energies' moved an energy of adsorption by up to 0.01 eV (0.5%), a wider cell (where the site was the same) by 0.01 eV (0.6%), and more held layers by 0.07 eV (3.3%), where the percentages are of those energies' mean size.", "method": "Plane-wave PAW DFT in our DFT code. rev-vdW-DF2 made the structures and vibrations, from starts that learned potentials proposed, and r²SCAN+rVV10, optB88-vdW and RPBE are single points on those structures. optB88-vdW is close kin to rev-vdW-DF2, so their agreement shows little. RPBE has no dispersion, so it binds large fragments too weakly, to the slab and to each other. A star marks what is adsorbed. Energies are electronic, with no zero-point energy unless they say so. PET-MAD ran with D3 dispersion. The slab is Ru100, with its lowest 50 atoms held, in a cell of 1.59 nm² by 25 Å, with a dipole correction. Its k-mesh is 2×2 shifted for structures and 3×3 shifted for energies, which are extrapolated from a Gaussian smearing of 0.2 eV. Each energy had a search for lower electronic states. rev-vdW-DF2's also tested for a magnet, and the other methods have spin only where it found one. In a bond or a structure the slab's atoms are marked (s) and the layer's (l), and z is from the slab's highest atom under the layer alone. Atoms count as bonded within 1.22 times the sum of their covalent radii plus 0.1 Å, and hollows of different stacking aren't told apart. Wavenumbers are with the slab held still, so by the reduced mass the stretch of a bond to one of its atoms is too low, by up to about half where that atom is much the lighter. The layer is held still too, so the stretch of a heavy atom's bond to one of its light atoms can be several times too low. The layer's copies are spectators, and whatever the equation names is added to them. Every structure has that same count, which stay whole on the slab but are arranged anew, and its energy is taken against the layer alone, as its own search arranged it, which needn't be the lowest way. What is added can squeeze the spectators into the rest of a small cell, which can cost more than on a wide face at this coverage. Only a metal atom that is added, bare or in a complex, may bond to spectators, and not if one of its ligands is their like. Any other bond to one counts as another species, and so as another step. Whether such a layer would form, or last at a process's temperature, isn't tested here. Each reactant and product is at its lowest found, in a cell of its own with the whole layer.", "the_layer_alone_in_rev-vdW-DF2": {"copies_by_their_bonds": {"C to 1 Ru (×5)": 3}}, "search": "The learned potential PET-MAD began 18 scans and 40 guesses with the bonds half made, tried tops in 64 further arrangements of the spectators, and refined the lowest. DFT tried 3 of its lowest paths, and a lower one may exist. Moves between sites, of the spectators too, are taken to be faster than the step.", "known_errors": ["Against 15 barriers of small molecules on Ru, Rh, Ir and NiAl, derived from measurements (three are those of functionals that match molecular beams, one of them RPBE), the mean absolute error was 0.41 eV (46% of the mean size) in rev-vdW-DF2, 0.50 (55%) in r²SCAN+rVV10, 0.35 (39%) in optB88-vdW and 0.16 (18%) in RPBE. On average rev-vdW-DF2 put the 7 from the gas 0.56 eV (77%) too low, the 5 splittings on the surface 0.29 eV (31%) too low and the 3 recombinations 0.28 eV (22%) too high. In rev-vdW-DF2, 29 differences between them of over 0.2 eV (0.87 on average) were 58% off, and 86% had the right sign. So rev-vdW-DF2 missed our pass mark (0.2 eV and 25%, with differences under 50% off and 85% right in sign). RPBE met it. Trends between faces are barely tested. No measured case had a halogen, a precursor or a large ligand, or was on Mo or a silicide.", "That check is of clean faces. Among spectators only two values were checked, water's binding among O on Ru and CO's barrier to burning among O on Rh (with 0.44 of a layer, against the measured 0.5), and the mean absolute error was 0.18 eV (20% of the mean size) in rev-vdW-DF2, 0.33 (37%) in r²SCAN+rVV10, 0.18 (21%) in optB88-vdW and 0.27 (30%) in RPBE. These are too few for a pass.", "A lower arrangement may exist. A fragment that is no step's reactant has seldom had such a start.", "Of 161 random states and tops on covered faces, a search twice as long from another seed found one lower by over 0.1 eV for 29 (18%), by 1.12 eV at most, and only a higher one for 25. It found one for 1 of the 2 that had none.", "In 14 random cases with no spin in the narrower cells, VASP's r²SCAN+rVV10 gave the saddles' heights over their two ends within 0.008 eV of this program's on average (1.0% of their mean size), and 0.04 eV at worst."], "outcome": "The top is a saddle that was converged on DFT's forces, with a negative curvature along its mode. DFT relaxations from its two sides gave the structures before and after it. Those could stop at 0.05 eV/Å, so either may be a shelf and no true minimum.", "top_above_the_reactants_eV": {"covered": {"rev-vdW-DF2": 0.65, "r²SCAN+rVV10": 0.62, "optB88-vdW": 0.78, "RPBE": 0.98, "range": "0.36 eV, 48% of their mean size (0.16 eV without RPBE)"}, "clean": {"rev-vdW-DF2": 0.57, "r²SCAN+rVV10": 0.56, "optB88-vdW": 0.69, "RPBE": 0.85}}, "top_above_the_free_molecule_eV": {"covered": {"rev-vdW-DF2": -0.41, "r²SCAN+rVV10": -0.61, "optB88-vdW": -0.38, "RPBE": 1.17, "range": "1.78 eV, 277% of their mean size (0.23 eV without RPBE)", "signs": "differ, but only by RPBE's"}, "clean": {"rev-vdW-DF2": -0.86, "r²SCAN+rVV10": -1.09, "optB88-vdW": -0.79, "RPBE": 0.54}}, "rise_of_the_top_from_the_clean_face_eV": {"rev-vdW-DF2": 0.45, "r²SCAN+rVV10": 0.49, "optB88-vdW": 0.41, "RPBE": 0.63, "range": "0.22 eV, 44% of their mean size (0.08 eV without RPBE)", "signs": "agree"}, "rates": {"about": "By transition-state theory, at kT/h over the highest in free energy of the top and the two sides, with no tunnelling, diffusion or count of equivalent paths. Where two fragments meet, a constant is per site, and is to be multiplied by both coverages. The adsorbate's atoms vibrate harmonically on a rigid slab, with imaginary modes and those under 50 cm⁻¹ raised to that, which understates the entropy of what is loosely bound. They leave out the layer's own vibrations and the entropy of its arrangements. The products apart have no energy here, so no rise to them is counted.", "°C": [200, 300, 400], "forward": {"rev-vdW-DF2_zero_point_change_to_the_top_eV": -0.15, "rev-vdW-DF2_prefactor_over_the_top_at_300_°C_per_s": "9.2e+11", "log10_rate_constant_per_s": {"rev-vdW-DF2": [6.6, 7.6, 8.3], "r²SCAN+rVV10": [7.0, 7.9, 8.5], "optB88-vdW": [5.3, 6.5, 7.3], "RPBE": [3.1, 4.7, 5.8], "range": [3.9, 3.2, 2.7], "range_without_RPBE": [1.7, 1.4, 1.2]}}, "from_the_gas": {"about": "Of an ideal gas that is trapped at every collision, and then either leaves or takes this step, on 15 sites a nm². It assumes a free way to where the path begins, which may be a ready hole in the layer, so the real chance may be orders of magnitude lower.", "collisions_per_site_and_s_at_10_Pa": [9400.0, 8600.0, 7900.0], "log10_chance_per_collision_if_the_way_in_is_free": {"rev-vdW-DF2": [-0.2, -0.8, -1.3], "r²SCAN+rVV10": [0.0, 0.0, -0.2], "optB88-vdW": [-0.4, -1.0, -1.5], "RPBE": [-16.7, -14.6, -13.1], "range": [16.7, 14.6, 12.9], "range_without_RPBE": [0.4, 1.0, 1.3]}}}, "in_rev-vdW-DF2": {"apart": {"(CH3)3CNH2*": "N to 1 Ru", "H*": "H to 3 Ru"}, "along_the_path": {"before": {"eV_against_the_top_on_the_structures_mesh": -0.63, "parting_C6–H7_Å": 1.11, "bonded": "N to 1 Ru"}, "top": {"eV_against_the_top_on_the_structures_mesh": 0.0, "parting_C6–H7_Å": 1.53, "bonded": "C to 1 Ru; H to 1 Ru; N to 1 Ru"}, "after": {"eV_against_the_top_on_the_structures_mesh": -0.77, "parting_C6–H7_Å": 2.86, "bonded": "C to 2 Ru; H to 3 Ru; H to 1 Ru; N to 1 Ru"}}, "at_the_top": {"bonds_to_the_slab_Å": {"C6–Ru(s)": [2.31], "H7–Ru(s)": [1.69], "N14–Ru(s)": [2.21]}, "own_bonds_Å": {"C1–C5": 1.53, "C5–C6": 1.53, "C5–C10": 1.54, "C5–N14": 1.5}, "bader_charge_e": -0.11, "bader_charges_e": {"C1": 0.0, "C5": 0.33, "C6": -0.16, "C10": 0.01, "N14": -0.96}, "work_function_eV": {"the_layer_alone": 3.97, "with_it": 3.45}, "wavenumbers_cm-1": "990i 72 96 105 142 209 216 246 291 349 368 413 431 501 551 565 731 758 887 902 924 966 992 1035 1069 1095 1165 1213 1292 1342 1361 1385 1405 1424 1441 1446 1550 1730 2837 2893 2926 2953 2983 2991 3002 3008 3275 3350", "to_the_nearest_spectators_Å": ["H8–H(l) 2.18", "H2–H(l) 2.49", "H15–H(l) 2.71"], "structure_Å": "C1 0.00 0.00 3.25; H2 0.92 -0.21 3.82; H3 0.04 -0.57 2.30; H4 -0.85 -0.38 3.84; C5 -0.16 1.50 3.00; C6 -1.47 1.83 2.29; H7 -1.54 0.69 1.27; H8 -2.31 1.41 2.87; H9 -1.61 2.93 2.26; C10 -0.10 2.25 4.34; H11 -0.19 3.34 4.18; H12 0.84 2.05 4.87; H13 -0.93 1.94 4.99; N14 0.99 1.96 2.15; H15 1.09 2.98 2.24; H16 1.88 1.56 2.49; Ru(s) -1.67 1.79 -0.01; Ru(s) 1.04 1.76 -0.05; H(l) -3.82 -0.05 2.29; H(l) 2.41 -1.55 2.33; H(l) 0.85 5.65 2.59"}}, "notes": ["Some of the clean face's values are from a cell of another width.", "In RPBE the reactant lies above the free molecule at this structure, so barriers and rates from that state mean little there."], "doubts": ["The barrier to getting through the layer from the gas has no estimate here, and may be what limits this step."], "run_times": ["a search for a fragment's layers with the learned potential PET-MAD (180 atoms): 3,117 s on 16 vCPUs (AMD EPYC).", "anneals by molecular dynamics, and relaxations with a learned potential, and not DFT (130 atoms): 112 s on one shared H100.", "relaxations with a learned potential, and not DFT (130 atoms): 1 s on one shared H100.", "rev-vdW-DF2 relaxation of a slab in our DFT code, 4 runs (130 atoms): 353 to 556 s each on 16 vCPUs (AMD EPYC).", "rev-vdW-DF2 single point on a slab in our DFT code, with a search for lower electronic states, 3 runs (130 to 146 atoms): 96 to 1,713 s each on 16 vCPUs (AMD EPYC, Intel Xeon).", "a search for a fragment's poses with the learned potential PET-MAD (116 atoms): 797 s on 16 vCPUs (AMD EPYC).", "a search for a step's saddles with the learned potential PET-MAD, 2 runs (116 to 146 atoms): 795 to 1,303 s each on 16 vCPUs (Intel Xeon).", "a search for a fragment's poses among spectators with the learned potential PET-MAD (146 atoms): 658 s on 16 vCPUs (Intel Xeon).", "rev-vdW-DF2 search for a saddle and its ends in our DFT code, with the learned potential PET-MAD choosing the steps (146 atoms): 1,886 s on 16 vCPUs (AMD EPYC).", "r²SCAN+rVV10 single point on a slab in our DFT code, with a search for lower electronic states, 2 runs (130 to 146 atoms): 556 to 630 s each on 16 vCPUs (Intel Xeon).", "optB88-vdW single point on a slab in our DFT code, with a search for lower electronic states, 2 runs (130 to 146 atoms): 99 to 227 s each on 16 vCPUs (AMD EPYC, Intel Xeon).", "RPBE single point on a slab in our DFT code, with a search for lower electronic states, 2 runs (130 to 146 atoms): 92 to 357 s each on 16 vCPUs (AMD EPYC, Intel Xeon).", "rev-vdW-DF2 force constants of an adsorbate by finite differences in our DFT code, 3 runs (146 atoms): 1,245 to 3,988 s each on 16 vCPUs (AMD EPYC, Intel Xeon)."]}